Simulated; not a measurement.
{"formula": "LaCoCuGa2", "space_group": "P4/nmm", "property": "Bader charges", "method": {"name": "r²SCAN, with Bader's analysis of the density", "program": "our DFT code", "known_error": "In our tests on over 100 crystals, our DFT code's and VASP's mean charges of an element differed by 0.01 e in the median, and by about 0.3 e at most, in perchlorates, where our DFT code's match a calculation with all the electrons."}, "notes": ["Sites are numbered by element in the order of the structure's list, and are given only where an element's atoms differ by 0.05 e or more.", "A Bader charge is not an oxidation state: in a salt it's usually smaller, and in an alloy it also counts how the atoms share the space.", "Our own script averages the atoms' charges, and gives any maximum of the density on a bond between two like atoms of a non-metal or metalloid to those atoms.", "Electrons between the atoms, as in an electride, count as an atom's unless the density has a maximum there.", "The remaining notes are on the crystal's structure and ground state.", "r²SCAN puts the magnetic metals Cr, Fe and Co too low in energy beside many of their compounds, so one that has been made can seem unstable, most of all where that element is among its competing phases.", "r²SCAN can give a metal moments that are too large, or that the real one lacks, and can choose the wrong order."], "structure": {"origin_choice": 2, "cell": {"a": 4.386, "c": 9.345}, "sites": [["La", "2c", 0.25, 0.25, 0.2403], ["Co", "2c", 0.25, 0.25, 0.6068], ["Cu", "2a", 0.75, 0.25, 0], ["Ga", "2b", 0.75, 0.25, 0.5], ["Ga", "2c", 0.25, 0.25, 0.8614]], "relaxed_in": "r²SCAN", "starting_structure": "a calculated one from the Open Quantum Materials Database"}, "values": {"mean_charges_e": {"La": 1.51, "Co": -0.54, "Cu": -0.44, "Ga": -0.26}, "charges_of_unlike_sites_e": {"Ga1": -0.17, "Ga2": -0.36}, "mean_basin_volumes_Å3": {"La": 21.5, "Co": 16.5, "Cu": 16.4, "Ga": 17.8}}, "ground_state": {"method": "r²SCAN", "program": "our DFT code", "energy_above_hull_meV_per_atom": 124, "magnetic_order": "antiferromagnetic"}, "run_times": {"this_property": ["Our DFT code, r²SCAN single point with Bader charges (20 atoms, 256 k-points, spin-polarised): 40 s on 16 vCPUs (AMD EPYC)."]}}